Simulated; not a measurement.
{"formula": "La2SiCl2", "space_group": "R-3m", "property": "band gap", "method": {"name": "HSE06, without phonons or spin–orbit coupling, but for the values that name the coupling", "program": "dft", "known_error": "In our tests on 27 semiconductors to which it gave under 1 eV, HSE06 missed the measured gap by 0.2 eV on average."}, "notes": ["Coordinates of k are in the reciprocal axes of the conventional cell."], "values": {"band_gap_eV": 0.61, "gap_type": "indirect", "valence_top_at": "Γ", "conduction_bottom_at": "zone-boundary point k = (0, 0.5, 1)", "least_direct_gap_eV": 0.8, "least_direct_gap_at": "zone-boundary point k = (0, 0.5, 1)", "band_gap_with_spin_orbit_eV": 0.6}, "structure": {"cell": {"a": 4.351, "c": 27.916}, "sites": [["La", "6c", 0, 0, 0.3951], ["Si", "3a", 0, 0, 0], ["Cl", "6c", 0, 0, 0.2159]], "relaxed_in": "r²SCAN+rVV10", "starting_structure": "a calculated one, made by putting other elements into a structure from the Materials Project or the Crystallography Open Database and relaxing it with the learned potential PET-OMat"}, "ground_state": {"method": "r²SCAN+rVV10", "program": "dft", "energy_above_hull_meV_per_atom": 30, "band_gap_eV": 0.46, "magnetic_order": "none"}, "notes_on_the_results": {"notes": ["The gap with spin–orbit coupling is HSE06's, less the 0.01 eV that the coupling takes from the gap in r²SCAN on this structure."]}, "run_times": {"this_property": ["HSE06 single point with band energies (5 atoms, 100 k-points, bands at 4 k-points): 13 s on 16 vCPUs (Intel Xeon).", "r²SCAN single point, 2 runs (5 atoms): 8 s (64 k-points) and 14 s (338 k-points) on 4 vCPUs (Intel Xeon).", "r²SCAN single point with band energies, 2 runs (5 atoms, 196 k-points): 13 s (bands at 21 k-points) and 21 s (bands at 89 k-points) on 4 vCPUs (Intel Xeon).", "r²SCAN+SOC single point with band energies (5 atoms, 100 k-points, with a search for the band edges over many further k-points): 12 s on 16 vCPUs (Intel Xeon).", "Together these used 10 vCPU-minutes.", "Of these, the runs added for a study of the band edges with spin–orbit coupling (methods run: r²SCAN, r²SCAN+SOC) used 6.9 vCPU-minutes.", "A calculation may also rest on runs that weren't added for it."]}}